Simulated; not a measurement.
{"formula": "Ru2TiSi", "space_group": "Fm-3m", "property": "shifts of the vibrations at Γ with pressure", "method": {"name": "harmonic modes at Γ, from force constants by perturbation theory in r²SCAN, in cells with 1% less and more volume, with the shape and atoms relaxed", "program": "The DFT code, with our own scripts for the modes and their slopes", "known_error": "In our tests on 14 insulators without moments, half of 62 measured slopes, all under 10 cm⁻¹ per GPa, were met within 0.4, and nine in ten within 1.1."}, "notes": ["A Grüneisen parameter is −d ln ν/d ln V, and a slope is that times the frequency over the bulk modulus, both at zero pressure and 0 K.", "Polar modes are taken at their transverse frequencies.", "In our tests, two codes' Grüneisen parameters differed by up to 0.15 for lines above 170 cm⁻¹, and mostly by up to 0.4 for those from 90 to 150, and none under 90 was compared.", "The remaining notes are on the crystal's structure and ground state.", "In an intermetallic compound, boride, carbide or silicide of a transition metal, the gap in r²SCAN can be too wide as well as too narrow."], "values": {"highest_mode_slope_cm-1_per_GPa": 2.4, "highest_mode_gruneisen_parameter": 2.12, "least_gruneisen_parameter_of_modes_from_50_cm-1": 1.78, "modes": [{"frequency_cm-1": 263, "symmetry": "T1u", "allowed_in": "infrared", "gruneisen_parameter": 2.29, "slope_cm-1_per_GPa": 2.3, "kinetic_energy_and_motion": "Ti 50%, Ru 27%, Si 22%"}, {"frequency_cm-1": 266, "symmetry": "T2g", "allowed_in": "Raman", "gruneisen_parameter": 1.78, "slope_cm-1_per_GPa": 1.8, "kinetic_energy_and_motion": "Ru 100%"}, {"frequency_cm-1": 302, "symmetry": "T1u", "allowed_in": "infrared", "gruneisen_parameter": 2.12, "slope_cm-1_per_GPa": 2.4, "kinetic_energy_and_motion": "Si 68%, Ti 32%; stretches Ru–Si"}], "bulk_modulus_GPa": 266}, "structure": {"cell": {"a": 5.96}, "sites": [["Ru", "8c", 0.25, 0.25, 0.25], ["Ti", "4a", 0, 0, 0], ["Si", "4b", 0.5, 0.5, 0.5]], "relaxed_in": "r²SCAN", "starting_structure": "a calculated one from the Materials Cloud three-dimensional crystals database, as copied in the data set Massive Atomic Diversity"}, "ground_state": {"method": "r²SCAN", "program": "dft", "energy_above_hull_meV_per_atom": 0, "magnetic_order": "none"}, "notes_on_the_results": {"notes": ["A separate calculation of its harmonic spectrum, by frozen waves, found no imaginary mode at its own wavevectors."]}, "run_times": {"this_property": ["r²SCAN relaxation in a fixed cell, 3 runs (4 atoms, 9×9×9 k-mesh, 1 step): 6 to 7 s each on 4 vCPUs (AMD EPYC), summing to 19 s.", "r²SCAN DFPT Γ-point phonons with their ground state, 3 runs (4 atoms, 9×9×9 k-mesh): 13 to 17 s each on 4 vCPUs (AMD EPYC), summing to 45 s.", "Together these used 4.3 vCPU-minutes."]}}